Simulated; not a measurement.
{"material": "Zn₀.₃₁₂₅Mg₀.₆₈₇₅S/AlAs on GaAs(110)", "family": "junctions between semiconductors of different families", "design": {"substrate": "GaAs", "face": "110", "first": "Zn0.3125Mg0.6875S", "second": "AlAs"}, "junction": "Zn₀.₃₁₂₅Mg₀.₆₈₇₅S/AlAs on GaAs(110)", "substrate": "GaAs", "face": "110", "method": "VASP. Each layer is strained to the substrate's lattice and relaxed in r²SCAN+rVV10. Its band edges are HSE06's, plus the shift that spin–orbit coupling gives the valence edge in r²SCAN. A superlattice of the two, relaxed in r²SCAN, lines them up. An alloy's conduction edge is the centre of its lowest unfolded valley. Its valence edge comes from the centre of its cell's three top levels, split again by the standard three-band formula, with its parents' calculated splitting under this strain and the cell's own strength of spin–orbit coupling.", "check_against_measurements": {"summary": "Against 14 measured junctions between families, the barrier for holes missed by 0.38 eV on average and by up to 0.75. Ten have germanium or its tin alloy as one side, six of them from one laboratory, and all ten steps came out too large in size. Only two join a III–V to a II–VI, and both came out about 0.2 eV too small. The other two, with silicon and copper chloride, came out 0.6 eV too small, and silicon-rich layers were left out of these rules after that was seen. Ten were measured on (001), where the offset depends on the interface's make-up, and all were calculated on (110). Barriers for electrons missed by 0.34 on average, their changes were no better than predicting none, and the gaps weren't scored.", "properties": {"barrier for holes": {"bar": "missed, with values 0.38 eV off on average against a bar of 0.34, though its error in a change is 0.17 where predicting no change has 0.49", "least_change_taken_as_resolved": "0.65 eV"}}, "failed": {"barrier for electrons": "an error in a change of 0.34 eV, against a bar of 0.17 and 0.33 for predicting no change"}}, "limits": "The atoms are at rest and the interfaces abrupt. Each layer is taken as coherent and uniform, whether or not it could be grown so. This method's gaps are mostly too small, by up to about 0.3 eV in cubic III–V compounds, 0.5 in cubic II–VI ones and 0.9 in ZnO, so it can close a narrow gap that is really open. Real interfaces between families mix and dope each other, which is left out. Against the centre of the top levels in cells of 256 atoms, in r²SCAN without spin–orbit coupling, an alloy's valence edge was mostly within 0.04 eV, but up to 0.12 too low in alloys of very unlike anions, whose highest, partly localised level lay up to 0.18 above it. The small cell also mixes the valleys, so the conduction edge can lie 0.3 eV above the cell's lowest level, and is then uncertain by about 0.1.", "definition": "A barrier is the step in energy that a carrier meets in passing from the first layer into the second, as the mean of the superlattice's two interfaces. For electrons it is the second layer's conduction edge less the first's, and for holes the first layer's valence edge less the second's.", "barriers_eV": {"HSE06": {"electrons": -0.025, "holes": -1.765}, "HSE06 with spin–orbit coupling": {"electrons": -0.025, "holes": -1.854}}, "alignment_as_calculated": "of type I, with both carriers in the second layer, though its smaller barrier is near enough to zero for the method's error to change the type", "first_layer": {"material": "Zn0.3125Mg0.6875S", "cell": "one special quasirandom structure of 32 atoms", "unstrained_a_by_Vegards_law_A": 5.561, "mean_strain_in_plane_percent": 1.62, "strain_along_growth_axis_percent": -1.26, "mean_tensile_stress_in_plane_GPa": 1.8, "mean_bond_lengths_A": {"Mg–S": 2.451, "Zn–S": 2.367}, "band_gap_eV": {"HSE06": 3.853, "HSE06 with spin–orbit coupling": 3.848}, "HSE06_valleys_above_conduction_edge_eV": {"Γ": [0.0], "X": [0.67, 0.67, 0.68], "Δ": [0.87, 0.87, 0.86], "L": [1.5, 1.4, 1.63, 1.66]}, "splitting_of_top_two_valence_bands_from_its_parents_under_this_strain_eV": 0.129, "small_cells_own_highest_level_above_the_valence_edge_eV": 0.003, "structure_before_relaxing": {"cell_A": [[7.992, 0.0, 0.0], [0.0, 11.302, 0.0], [0.0, 0.0, 7.789]], "symbols": ["Zn", "S", "Mg", "S", "Zn", "S", "Zn", "S", "Mg", "S", "Zn", "S", "Mg", "S", "Mg", "S", "Zn", "S", "Mg", "S", "Mg", "S", "Mg", "S", "Mg", "S", "Mg", "S", "Mg", "S", "Mg", "S"], "positions_A": [[0.0, 0.0, 0.974], [0.0, 1.413, 2.921], [1.998, 2.826, 2.921], [1.998, 4.238, 0.974], [0.0, 0.0, 4.868], [0.0, 1.413, 6.815], [1.998, 2.826, 6.815], [1.998, 4.238, 4.868], [0.0, 5.651, 0.974], [0.0, 7.064, 2.921], [1.998, 8.476, 2.921], [1.998, 9.889, 0.974], [0.0, 5.651, 4.868], [0.0, 7.064, 6.815], [1.998, 8.476, 6.815], [1.998, 9.889, 4.868], [3.996, 0.0, 0.974], [3.996, 1.413, 2.921], [5.994, 2.826, 2.921], [5.994, 4.238, 0.974], [3.996, 0.0, 4.868], [3.996, 1.413, 6.815], [5.994, 2.826, 6.815], [5.994, 4.238, 4.868], [3.996, 5.651, 0.974], [3.996, 7.064, 2.921], [5.994, 8.476, 2.921], [5.994, 9.889, 0.974], [3.996, 5.651, 4.868], [3.996, 7.064, 6.815], [5.994, 8.476, 6.815], [5.994, 9.889, 4.868]]}, "structure_after_relaxing": {"cell_A": [[7.992, 0.0, 0.0], [0.0, 11.302, 0.0], [0.0, 0.0, 7.765]], "symbols": ["Zn", "S", "Mg", "S", "Zn", "S", "Zn", "S", "Mg", "S", "Zn", "S", "Mg", "S", "Mg", "S", "Zn", "S", "Mg", "S", "Mg", "S", "Mg", "S", "Mg", "S", "Mg", "S", "Mg", "S", "Mg", "S"], "positions_A": [[0.022, -0.009, 0.974], [0.003, 1.323, 2.914], [1.993, 2.745, 2.9], [1.99, 4.182, 0.922], [0.032, -0.011, 4.853], [0.067, 1.353, 6.796], [1.982, 2.756, 6.813], [2.003, 4.158, 4.905], [0.013, 5.635, 0.969], [0.058, 7.135, 2.905], [1.977, 8.526, 2.892], [1.998, 9.962, 1.017], [0.029, 5.631, 4.852], [-0.0, 7.098, 6.797], [1.987, 8.513, 6.798], [1.942, 9.91, 4.796], [3.972, -0.003, 0.971], [3.998, 1.369, 2.864], [6.001, 2.752, 2.909], [5.997, 4.239, 0.978], [3.978, -0.022, 4.854], [3.924, 1.403, 6.846], [5.997, 2.749, 6.805], [5.999, 4.229, 4.85], [3.98, 5.638, 0.968], [3.928, 7.154, 2.91], [6.0, 8.529, 2.91], [5.991, 10.029, 0.964], [3.98, 5.634, 4.851], [3.999, 7.116, 6.792], [6.006, 8.523, 6.802], [6.058, 9.986, 4.864]]}}, "second_layer": {"material": "AlAs", "cell": "four atoms", "unstrained_a_by_Vegards_law_A": 5.665, "mean_strain_in_plane_percent": -0.25, "strain_along_growth_axis_percent": 0.19, "mean_tensile_stress_in_plane_GPa": -0.4, "mean_bond_lengths_A": {"Al–As": 2.451}, "band_gap_eV": {"HSE06": 2.063, "HSE06 with spin–orbit coupling": 1.969}, "HSE06_valleys_above_conduction_edge_eV": {"X": [0.01, 0.01, -0.0], "Δ": [0.16, 0.16, 0.15], "L": [0.86, 0.86, 0.82, 0.82], "Γ": [0.85]}, "r2SCAN_splitting_of_top_two_valence_bands_eV": 0.02, "structure_before_relaxing": {"cell_A": [[3.996, 0.0, 0.0], [0.0, 5.651, 0.0], [0.0, 0.0, 4.012]], "symbols": ["Al", "As", "Al", "As"], "positions_A": [[0.0, 0.0, 1.003], [0.0, 1.413, 3.009], [1.998, 2.826, 3.009], [1.998, 4.238, 1.003]]}, "structure_after_relaxing": {"cell_A": [[3.996, 0.0, 0.0], [0.0, 5.651, 0.0], [0.0, 0.0, 4.013]], "symbols": ["Al", "As", "Al", "As"], "positions_A": [[-0.0, 0.001, 1.003], [0.0, 1.411, 3.01], [1.998, 2.827, 3.01], [1.998, 4.237, 1.003]]}}, "superlattice_before_relaxing": {"cell_A": [[7.992, 0.0, 0.0], [0.0, 11.302, 0.0], [0.0, 0.0, 31.584]], "symbols": ["Zn", "S", "Mg", "S", "Zn", "S", "Zn", "S", "Mg", "S", "Zn", "S", "Mg", "S", "Mg", "S", "Zn", "S", "Mg", "S", "Mg", "S", "Mg", "S", "Mg", "S", "Mg", "S", "Mg", "S", "Mg", "S", "Zn", "S", "Mg", "S", "Zn", "S", "Zn", "S", "Mg", "S", "Zn", "S", "Mg", "S", "Mg", "S", "Zn", "S", "Mg", "S", "Mg", "S", "Mg", "S", "Mg", "S", "Mg", "S", "Mg", "S", "Mg", "S", "Al", "As", "Al", "As", "Al", "As", "Al", "As", "Al", "As", "Al", "As", "Al", "As", "Al", "As", "Al", "As", "Al", "As", "Al", "As", "Al", "As", "Al", "As", "Al", "As", "Al", "As", "Al", "As", "Al", "As", "Al", "As", "Al", "As", "Al", "As", "Al", "As", "Al", "As", "Al", "As", "Al", "As", "Al", "As", "Al", "As", "Al", "As", "Al", "As", "Al", "As", "Al", "As", "Al", "As", "Al", "As"], "positions_A": [[0.022, 11.293, 0.974], [0.003, 1.323, 2.914], [1.993, 2.745, 2.9], [1.99, 4.182, 0.922], [0.032, 11.291, 4.853], [0.067, 1.353, 6.796], [1.982, 2.756, 6.813], [2.003, 4.158, 4.905], [0.013, 5.635, 0.969], [0.058, 7.135, 2.905], [1.977, 8.526, 2.892], [1.998, 9.962, 1.017], [0.029, 5.631, 4.852], [7.991, 7.098, 6.797], [1.987, 8.513, 6.798], [1.942, 9.91, 4.796], [3.972, 11.299, 0.971], [3.998, 1.369, 2.864], [6.001, 2.752, 2.909], [5.997, 4.239, 0.978], [3.978, 11.28, 4.854], [3.924, 1.403, 6.846], [5.997, 2.749, 6.805], [5.999, 4.229, 4.85], [3.98, 5.638, 0.968], [3.928, 7.154, 2.91], [6.0, 8.529, 2.91], [5.991, 10.029, 0.964], [3.98, 5.634, 4.851], [3.999, 7.116, 6.792], [6.006, 8.523, 6.802], [6.058, 9.986, 4.864], [0.022, 11.293, 8.739], [0.003, 1.323, 10.679], [1.993, 2.745, 10.665], [1.99, 4.182, 8.687], [0.032, 11.291, 12.618], [0.067, 1.353, 14.561], [1.982, 2.756, 14.578], [2.003, 4.158, 12.671], [0.013, 5.635, 8.734], [0.058, 7.135, 10.67], [1.977, 8.526, 10.657], [1.998, 9.962, 8.782], [0.029, 5.631, 12.617], [7.991, 7.098, 14.563], [1.987, 8.513, 14.563], [1.942, 9.91, 12.561], [3.972, 11.299, 8.736], [3.998, 1.369, 10.629], [6.001, 2.752, 10.674], [5.997, 4.239, 8.744], [3.978, 11.28, 12.619], [3.924, 1.403, 14.611], [5.997, 2.749, 14.57], [5.999, 4.229, 12.616], [3.98, 5.638, 8.733], [3.928, 7.154, 10.675], [6.0, 8.529, 10.675], [5.991, 10.029, 8.729], [3.98, 5.634, 12.616], [3.999, 7.116, 14.557], [6.006, 8.523, 14.567], [6.058, 9.986, 12.629], [0.0, 0.001, 16.534], [0.0, 1.411, 18.54], [1.998, 2.827, 18.54], [1.998, 4.237, 16.534], [0.0, 0.001, 20.547], [0.0, 1.411, 22.554], [1.998, 2.827, 22.554], [1.998, 4.237, 20.547], [0.0, 0.001, 24.56], [0.0, 1.411, 26.567], [1.998, 2.827, 26.567], [1.998, 4.237, 24.56], [0.0, 0.001, 28.574], [0.0, 1.411, 30.58], [1.998, 2.827, 30.58], [1.998, 4.237, 28.574], [0.0, 5.652, 16.534], [0.0, 7.062, 18.54], [1.998, 8.478, 18.54], [1.998, 9.888, 16.534], [0.0, 5.652, 20.547], [0.0, 7.062, 22.554], [1.998, 8.478, 22.554], [1.998, 9.888, 20.547], [0.0, 5.652, 24.56], [0.0, 7.062, 26.567], [1.998, 8.478, 26.567], [1.998, 9.888, 24.56], [0.0, 5.652, 28.574], [0.0, 7.062, 30.58], [1.998, 8.478, 30.58], [1.998, 9.888, 28.574], [3.996, 0.001, 16.534], [3.996, 1.411, 18.54], [5.994, 2.827, 18.54], [5.994, 4.237, 16.534], [3.996, 0.001, 20.547], [3.996, 1.411, 22.554], [5.994, 2.827, 22.554], [5.994, 4.237, 20.547], [3.996, 0.001, 24.56], [3.996, 1.411, 26.567], [5.994, 2.827, 26.567], [5.994, 4.237, 24.56], [3.996, 0.001, 28.574], [3.996, 1.411, 30.58], [5.994, 2.827, 30.58], [5.994, 4.237, 28.574], [3.996, 5.652, 16.534], [3.996, 7.062, 18.54], [5.994, 8.478, 18.54], [5.994, 9.888, 16.534], [3.996, 5.652, 20.547], [3.996, 7.062, 22.554], [5.994, 8.478, 22.554], [5.994, 9.888, 20.547], [3.996, 5.652, 24.56], [3.996, 7.062, 26.567], [5.994, 8.478, 26.567], [5.994, 9.888, 24.56], [3.996, 5.652, 28.574], [3.996, 7.062, 30.58], [5.994, 8.478, 30.58], [5.994, 9.888, 28.574]]}, "superlattice_after_relaxing": {"cell_A": [[7.992, 0.0, 0.0], [0.0, 11.302, 0.0], [0.0, 0.0, 31.584]], "symbols": ["Zn", "S", "Mg", "S", "Zn", "S", "Zn", "S", "Mg", "S", "Zn", "S", "Mg", "S", "Mg", "S", "Zn", "S", "Mg", "S", "Mg", "S", "Mg", "S", "Mg", "S", "Mg", "S", "Mg", "S", "Mg", "S", "Zn", "S", "Mg", "S", "Zn", "S", "Zn", "S", "Mg", "S", "Zn", "S", "Mg", "S", "Mg", "S", "Zn", "S", "Mg", "S", "Mg", "S", "Mg", "S", "Mg", "S", "Mg", "S", "Mg", "S", "Mg", "S", "Al", "As", "Al", "As", "Al", "As", "Al", "As", "Al", "As", "Al", "As", "Al", "As", "Al", "As", "Al", "As", "Al", "As", "Al", "As", "Al", "As", "Al", "As", "Al", "As", "Al", "As", "Al", "As", "Al", "As", "Al", "As", "Al", "As", "Al", "As", "Al", "As", "Al", "As", "Al", "As", "Al", "As", "Al", "As", "Al", "As", "Al", "As", "Al", "As", "Al", "As", "Al", "As", "Al", "As", "Al", "As"], "positions_A": [[0.016, 11.237, 0.898], [0.001, 1.162, 2.927], [1.99, 2.574, 2.899], [1.998, 4.11, 0.957], [0.024, 11.128, 4.855], [0.061, 1.202, 6.796], [1.982, 2.605, 6.796], [1.996, 4.01, 4.888], [0.015, 5.583, 0.942], [0.053, 6.994, 2.932], [1.977, 8.373, 2.862], [1.998, 9.832, 0.962], [0.018, 5.477, 4.86], [7.986, 6.938, 6.807], [1.981, 8.35, 6.783], [1.94, 9.751, 4.778], [3.98, 11.241, 0.871], [3.997, 1.207, 2.864], [6.003, 2.581, 2.864], [5.995, 4.134, 0.945], [3.972, 11.122, 4.852], [3.93, 1.251, 6.841], [5.999, 2.61, 6.776], [5.99, 4.074, 4.804], [3.981, 5.593, 0.966], [3.937, 7.025, 2.95], [6.008, 8.384, 2.855], [5.993, 9.887, 0.892], [3.973, 5.486, 4.865], [3.997, 6.962, 6.806], [6.006, 8.37, 6.782], [6.049, 9.821, 4.831], [0.023, 11.137, 8.738], [-0.001, 1.163, 10.684], [1.99, 2.582, 10.65], [1.989, 4.028, 8.681], [0.025, 11.126, 12.629], [0.072, 1.292, 14.536], [1.98, 2.777, 14.644], [1.998, 4.028, 12.621], [0.017, 5.484, 8.749], [0.054, 6.986, 10.689], [1.978, 8.377, 10.652], [1.998, 9.801, 8.766], [0.023, 5.467, 12.624], [7.99, 6.928, 14.608], [1.984, 8.383, 14.582], [1.94, 9.75, 12.559], [3.971, 11.149, 8.738], [3.998, 1.206, 10.647], [6.001, 2.597, 10.635], [5.993, 4.094, 8.717], [3.97, 11.131, 12.654], [3.926, 1.349, 14.61], [6.007, 2.704, 14.565], [5.993, 4.096, 12.554], [3.97, 5.494, 8.751], [3.935, 7.009, 10.697], [6.005, 8.386, 10.655], [5.991, 9.872, 8.71], [3.972, 5.473, 12.622], [3.998, 6.948, 14.597], [6.009, 8.396, 14.601], [6.048, 9.821, 12.625], [0.018, 0.094, 16.551], [-0.0, 1.563, 18.52], [1.998, 2.974, 18.566], [1.995, 4.31, 16.524], [0.001, 0.145, 20.532], [0.002, 1.554, 22.546], [1.999, 2.974, 22.566], [1.999, 4.391, 20.563], [0.003, 0.152, 24.56], [0.003, 1.57, 26.563], [1.999, 2.987, 26.589], [1.999, 4.385, 24.573], [0.003, 0.154, 28.561], [0.004, 1.483, 30.613], [1.999, 2.882, 30.568], [1.999, 4.381, 28.621], [-0.004, 5.707, 16.583], [0.003, 7.211, 18.521], [2.001, 8.637, 18.558], [2.004, 10.01, 16.553], [-0.0, 5.807, 20.542], [0.002, 7.213, 22.551], [2.0, 8.629, 22.576], [2.0, 10.031, 20.571], [0.002, 5.8, 24.553], [0.001, 7.198, 26.56], [1.999, 8.618, 26.591], [2.0, 10.035, 24.586], [-0.0, 5.817, 28.584], [-0.003, 7.219, 30.57], [2.0, 8.59, 30.567], [1.999, 10.043, 28.593], [3.982, 0.108, 16.581], [3.999, 1.568, 18.545], [5.996, 2.987, 18.57], [5.995, 4.331, 16.546], [3.999, 0.144, 20.545], [3.998, 1.557, 22.552], [5.997, 2.972, 22.575], [5.997, 4.387, 20.577], [3.996, 0.152, 24.56], [3.996, 1.572, 26.558], [5.996, 2.984, 26.591], [5.996, 4.385, 24.579], [3.995, 0.154, 28.549], [3.994, 1.486, 30.592], [5.995, 2.882, 30.573], [5.996, 4.376, 28.621], [3.999, 5.709, 16.567], [3.995, 7.205, 18.515], [5.994, 8.643, 18.542], [5.992, 10.043, 16.548], [4.0, 5.805, 20.539], [3.998, 7.212, 22.55], [5.996, 8.628, 22.57], [5.996, 10.027, 20.564], [3.997, 5.8, 24.553], [3.997, 7.198, 26.563], [5.995, 8.617, 26.576], [5.995, 10.037, 24.575], [3.999, 5.815, 28.588], [4.001, 7.214, 30.577], [5.994, 8.605, 30.539], [5.995, 10.048, 28.568]]}, "run_times": ["r²SCAN+rVV10 relaxation of a strained layer in VASP, 2 runs (4 to 32 atoms): 49 to 4,038 s each on 16 vCPUs (AMD EPYC, Intel Xeon).", "r²SCAN and HSE06 levels of a strained layer in VASP, 2 runs (4 to 32 atoms): 58 to 924 s each on 16 vCPUs (AMD EPYC).", "r²SCAN levels of a strained layer, without and with spin–orbit coupling, in VASP, 2 runs (4 to 32 atoms): 23 to 625 s each on 16 vCPUs (AMD EPYC).", "r²SCAN relaxation of the superlattice in VASP (128 atoms): 1,598 s on 60 vCPUs (AMD EPYC)."]}